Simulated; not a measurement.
{"formula": "YAuGe", "space_group": "P6_3mc", "property": "sound speeds, the Debye temperature, and rough estimates of the thermal conductivity", "method": {"name": "Christoffel's equation for sound, starting from the crystal as relaxed in SCAN", "program": "VASP 6.6.1", "run_in": "SCAN", "by_quantity": ["Debye temperature, longitudinal speed of sound, transverse speed of sound: SCAN, from the elastic constants"], "in_general": "The elastic constants, from strained cells in the ground state's own method, give the speeds and the Debye temperature. Cahill's model gives the conductivity of a glass, and Slack's formula a rough one for the crystal, with no scattering calculated and the anharmonicity guessed from Poisson's ratio. In our test on 51 measured crystals, with r²SCAN's elastic constants, Slack's was typically off by a factor of 2.6, either way. The ground state's own program gives the stresses. Our own scripts fit the elastic constants to them, and apply the published formulas."}, "structure": {"cell": {"a": 4.373, "c": 7.42}, "sites": [["Y", "2a", 0, 0, 0], ["Au", "2b", "1/3", "2/3", 0.2169], ["Ge", "2b", "1/3", "2/3", 0.7889]], "relaxed_in": "SCAN", "starting_structure": "a measured one from the Crystallography Open Database"}, "values": {"longitudinal_sound_speed_of_a_polycrystal_in_km/s": 4.22, "shear_sound_speed_of_a_polycrystal_in_km/s": 2.28, "Debye_mean_of_the_sound_speeds_in_km/s": 2.52, "highest_sound_speed_in_any_direction_in_km/s": 4.6, "lowest_sound_speed_in_any_direction_in_km/s": 1.75, "acoustic_impedance_of_a_polycrystal_in_MRayl": 40.9, "Debye_temperature_from_the_elastic_constants_in_K": 274, "least_lattice_thermal_conductivity_at_300_K_by_Cahill's_model_in_W/(m_K)": 0.61, "lattice_thermal_conductivity_at_300_K_by_Slack's_formula_in_W/(m_K)": null}, "notes_on_the_results": {"notes": ["Sound, from the elastic constants by VASP's SCAN: in a polycrystal 4.22 km/s lengthwise and 2.28 in shear, from a bulk modulus of 105 GPa, a shear modulus of 50.5 GPa and a density of 9.69 g/cm³. Its acoustic impedance is 40.9 MRayl.", "The three waves' speeds in km/s are 4.59, 2.59 and 2.42 along a; 3.23, 2.59 and 2.59 along c. Over all directions they range from 1.75 to 4.60.", "Debye temperature: 274 K, from a mean speed of 2.52 km/s, which is over the single crystal's directions and weights the slowest waves most.", "Cahill's model gives 0.61 W/(m K) at 300 K for the conductivity that its lattice would have as a glass, which is roughly the least that it could have.", "In SCAN it is a metal, whose electrons carry and scatter heat, so Slack's estimate is left out."]}, "run_times": {"this_calculation": ["The learned potential PET-OMat, finite-difference Hessian to precondition DFT's relaxation, 4 runs (6 atoms): 10 to 14 s each on 4 vCPUs (Intel Xeon), summing to 48 s.", "VASP, SCAN relaxation in a fixed cell for the elastic constants, 2 runs (6 atoms, 2,304 k-points): 14 min (3 steps) and 24 min (4 steps) on 16 vCPUs.", "VASP, SCAN relaxation in a fixed cell for the elastic constants, 2 runs (6 atoms, 2,304 k-points): 39 min (3 steps) and 39 min (4 steps) on 32 vCPUs (AMD EPYC).", "Together these used 52 vCPU-hours."]}}